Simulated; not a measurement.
{"formula": "SrInI3", "space_group": "Cmcm", "property": "electric field gradients and quadrupole couplings", "method": {"name": "r²SCAN+rVV10", "program": "dft", "known_error": "In our tests on 74 crystals, 83 quadrupole couplings of various elements lay typically 10% from the measured ones, and within 25% four times in five, though small ones can be far off."}, "notes": ["The gradients are for atoms at rest. Vzz is the tensor's principal value of largest size. A coupling is the size of eQVzz/h, for the isotope's tabulated quadrupole moment Q (Stone, IAEA, INDC(NDS)-0833, 2021). A site's number counts its element's sites in the structure's order.", "Spin–orbit coupling is left out, which can move the gradients at and beside In and I. In our tests it moved some heavy elements' by next to nothing, and Bi's in Bi₂Se₃ by over half.", "The remaining notes are on the crystal's structure and ground state.", "The gap of a halide in r²SCAN+rVV10 is typically 25 to 35% too narrow, by our tests.", "With spin–orbit coupling a gap in r²SCAN+rVV10 is usually too narrow, so it needn't be nearer the real one than the gap without."], "caution": "Some of these results are doubtful; see the notes after them.", "values": {"sites": {"Sr": {"Vzz_1e21_V_per_m2": 1.14, "asymmetry": 0.05, "isotope": "87Sr", "quadrupole_coupling_size_MHz": 8.38, "highest_NQR_line_MHz": 1.4}, "In": {"Vzz_1e21_V_per_m2": 3.12, "asymmetry": 0.28, "isotope": "115In", "quadrupole_coupling_size_MHz": 58.3, "highest_NQR_line_MHz": 9.66}, "I1": {"Vzz_1e21_V_per_m2": -3.39, "asymmetry": 0.85, "Vzz_axis": "along a", "isotope": "127I", "quadrupole_coupling_size_MHz": 56.4, "highest_NQR_line_MHz": 15.3}, "I2": {"Vzz_1e21_V_per_m2": -9.52, "asymmetry": 0.02, "Vzz_axis": "at 75° to its shortest bond (to Sr)", "isotope": "127I", "quadrupole_coupling_size_MHz": 158, "highest_NQR_line_MHz": 47.5}}}, "structure": {"cell": {"a": 4.707, "b": 15.04, "c": 11.833}, "sites": [["Sr", "4a", 0, 0, 0], ["In", "4c", 0, 0.2509, 0.25], ["I", "4c", 0, 0.9131, 0.25], ["I", "8f", 0, 0.3568, 0.5599]], "relaxed_in": "r²SCAN+rVV10", "starting_structure": "a calculated one from the Alexandria database"}, "ground_state": {"method": "r²SCAN+rVV10", "program": "dft", "energy_above_hull_meV_per_atom": 24, "magnetic_order": "none"}, "notes_on_the_results": {"notes": ["By Löwdin's projections, I1's p orbital along the axis of Vzz holds 1.78 electrons, and the two across it 1.76 each on average; I2's p orbital along the axis of Vzz holds 1.83 electrons, and the two across it 1.76 each on average. These counts move charge from anions to cations, so they compare only between sites with like neighbours, and to about 0.03 electron. In our tests an imbalance of under 0.2 electron followed the gradient poorly.", "Where the asymmetry is near 1, Vzz's sign and axis say little."]}, "run_times": {"this_property": ["r²SCAN+rVV10 single point with electric field gradients (10 atoms, 96 k-points): 17 s on 4 vCPUs (AMD EPYC).", "r²SCAN+rVV10 single point (10 atoms, 96 k-points): 53 s on 4 vCPUs (Intel Xeon).", "Together these used 4.7 vCPU-minutes."]}}